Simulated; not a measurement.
{"guest": "Mo", "face": "Rh(111)", "about": "Mo in place of Rh, from the face inwards. That bears on whether it gathers at the face of a growing film of Rh, or is buried in it. The face was cut from the crystal with a = 3.81 Å. In r²SCAN+rVV10 a thinner clean slab has a lower magnetic state, which isn't used.", "method": "Plane-wave PAW DFT in VASP 6.6.1, with its usual datasets at 450 eV. rev-vdW-DF2 made the structures, from the proposals of the learned potential PET-MAD. RPBE, BEEF-vdW and r²SCAN+rVV10 are single points on those, with all lengths scaled to each one's own lattice. The face is an ideal one, in a small cell with no other defect, and energies are electronic unless they say otherwise. The slab is Rh54, 10.9 Å thick with its lowest 18 atoms held, in a cell of 0.56 nm² by 24.5 Å. Its k-mesh is 3×3 for structures and 4×4 shifted for energies, which are extrapolated from a Gaussian smearing of 0.2 eV, and have a dipole correction. The slab's runs have no spin, and each state was tested for a magnet from one start in rev-vdW-DF2. Against rev-vdW-DF2's, lengths are +1.2% in RPBE, +1.2% in BEEF-vdW, -0.3% in r²SCAN+rVV10. The guest is counted from solid Mo, and the atom that it replaces from solid Rh.", "search": "One Rh atom was replaced in each of 3 of its planes. At each site, PET-MAD relaxed 32 starts up to 1.5 Å off the site, and DFT the lowest one or two that stayed within 2.4 Å of it and left the other atoms on theirs. Any structure in which whole planes of the film had slid was set aside, even if lower, since these values are for the unfaulted film. The guest may be lower between the atoms, on top of the face, or where a neighbour has filled the site, none of which is sought here, and nor is any barrier.", "known_errors": ["Our check against measurements, mostly quoted ones, had only lone atoms in pure metals, with no halogen and only two on a lattice site. It added the interstitials' zero-point energies. For the deepest H's energy against the enthalpy of solution in the bulk, in 14 cases (H), rev-vdW-DF2 was off by a mean 0.11 eV (24% of their mean size), and by 21% in the changes between them, which met our mark. The first figure is 42% in RPBE, 52% in BEEF-vdW and 23% in r²SCAN+rVV10. For the face's state against the deepest, beside the enthalpy of segregation, in 15 cases (C, S, Si and H), rev-vdW-DF2 was off by a mean 0.29 eV (23% of their mean size), and by 56% in the changes between them, which missed our mark. The first figure is 25% in RPBE, 25% in BEEF-vdW and 30% in r²SCAN+rVV10. Those on a lattice site were off by 0.70 eV (50%) and 0.75 eV (79%), against measurements that we had marked beforehand as weak.", "In random samples, the differences between a case's states and tops moved by a mean 0.01 eV (1% of their mean size) and at most 0.10 eV, in 174 cases, with two more k-points each way in rev-vdW-DF2. Lone atoms' formation energies then moved by a mean 0.01 eV (1% of their mean size) and at most 0.14 eV, in 171 cases. The Bader charges' grid wasn't tested.", "Our DFT code, a second code with its own datasets, differed on the energies between states and tops by a mean 0.02 eV (1% of their mean size) and at most 0.14 eV, in 122 cases, and in r²SCAN+rVV10 by a mean 0.02 eV (1% of their mean size) and at most 0.15 eV, in 122 cases. It didn't repeat the formation energies.", "On lattice sites, a larger slab moved those differences in rev-vdW-DF2 by a mean 0.11 eV (13% of their mean size) and at most 0.53 eV, in 18 cases, and the formation energies by a mean 0.09 eV (5% of their mean size) and at most 0.59 eV, in 20 cases.", "Between the atoms, a larger slab moved those differences in rev-vdW-DF2 by a mean 0.08 eV (4% of their mean size) and at most 0.37 eV, in 9 cases, and the formation energies by a mean 0.05 eV (4% of their mean size) and at most 0.20 eV, in 9 cases.", "With three times the starts, on the same potential, 1 of 119 states and 1 of 15 tops were new or over 0.05 eV lower."], "sites": [{"site_under_the_outermost_atoms_Å": 0.0, "the_guest_lies": "in the site", "formation_energy_eV": {"rev-vdW-DF2": -0.63, "RPBE": -0.55, "BEEF-vdW": -0.5, "r²SCAN+rVV10": -0.65, "range": "0.15 eV, 26% of their mean size", "signs": "agree"}, "energy_over_that_at_4.3_Å_eV": {"rev-vdW-DF2": 0.39, "RPBE": 0.44, "BEEF-vdW": 0.46, "r²SCAN+rVV10": 0.38, "range": "0.08 eV, 19% of their mean size", "signs": "agree"}, "in_rev-vdW-DF2": {"move_off_the_site_Å": 0.06, "height_over_the_clean_face's_outermost_atoms_Å": -0.06, "nearest_neighbours_Å": {"Rh": [2.58, 2.58, 2.58, 2.66, 2.66, 2.66, 2.66, 2.66, 2.67]}, "bader_charge_e": 0.9, "largest_move_of_a_film_atom_Å": 0.04, "it_and_its_neighbours_Å": "Mo 0.00 0.00 -0.06; Rh 0.00 -1.54 -2.13; Rh -1.34 0.77 -2.13; Rh 1.34 0.77 -2.13; Rh 1.34 -2.30 0.03; Rh 2.66 -0.01 0.03; Rh 1.33 2.31 0.03; Rh -1.34 -2.30 0.03; Rh -1.33 2.31 0.03; Rh -2.66 -0.01 0.03"}}, {"site_under_the_outermost_atoms_Å": 2.2, "the_guest_lies": "in the site", "formation_energy_eV": {"rev-vdW-DF2": -1.46, "RPBE": -1.42, "BEEF-vdW": -1.39, "r²SCAN+rVV10": -1.51, "range": "0.12 eV, 8% of their mean size", "signs": "agree"}, "energy_over_that_at_4.3_Å_eV": {"rev-vdW-DF2": -0.44, "RPBE": -0.44, "BEEF-vdW": -0.42, "r²SCAN+rVV10": -0.48, "range": "0.06 eV, 13% of their mean size", "signs": "agree"}, "in_rev-vdW-DF2": {"move_off_the_site_Å": 0.07, "height_over_the_clean_face's_outermost_atoms_Å": -2.08, "nearest_neighbours_Å": {"Rh": [2.6, 2.6, 2.6, 2.66, 2.66, 2.66, 2.66, 2.66, 2.66, 2.73, 2.73, 2.73]}, "bader_charge_e": 1.04, "largest_move_of_a_film_atom_Å": 0.04, "it_and_its_neighbours_Å": "Mo 0.00 0.00 -2.08; Rh -1.33 -0.77 0.02; Rh 1.33 -0.77 0.02; Rh 0.00 1.54 0.02; Rh -1.33 -2.30 -2.15; Rh 1.33 -2.30 -2.15; Rh -2.66 0.00 -2.15; Rh 2.66 0.00 -2.15; Rh -1.33 2.30 -2.15; Rh 1.33 2.30 -2.15; Rh 0.00 -1.54 -4.33; Rh -1.34 0.77 -4.33; Rh 1.34 0.77 -4.33"}}, {"site_under_the_outermost_atoms_Å": 4.3, "the_guest_lies": "in the site", "formation_energy_eV": {"rev-vdW-DF2": -1.02, "RPBE": -0.98, "BEEF-vdW": -0.97, "r²SCAN+rVV10": -1.03, "range": "0.06 eV, 6% of their mean size", "signs": "agree"}, "in_rev-vdW-DF2": {"move_off_the_site_Å": 0.01, "height_over_the_clean_face's_outermost_atoms_Å": -4.32, "nearest_neighbours_Å": {"Rh": [2.66, 2.66, 2.66, 2.66, 2.66, 2.66, 2.67, 2.67, 2.67, 2.7, 2.7, 2.7]}, "bader_charge_e": 0.99, "largest_move_of_a_film_atom_Å": 0.04, "it_and_its_neighbours_Å": "Mo 0.00 0.00 -4.32; Rh -1.33 -2.31 -4.33; Rh -2.66 0.00 -4.33; Rh 1.33 -2.31 -4.33; Rh -1.33 2.31 -4.33; Rh 2.66 0.00 -4.33; Rh 1.33 2.31 -4.33; Rh -1.34 -0.77 -2.15; Rh 1.34 -0.77 -2.15; Rh 0.00 1.54 -2.15; Rh -1.34 0.77 -6.54; Rh 0.00 -1.54 -6.54; Rh 1.34 0.77 -6.54"}}], "run_times": ["rev-vdW-DF2 single points on a crystal at several volumes in VASP, 2 runs (1 atoms): 353 to 361 s each on 16 vCPUs (AMD EPYC).", "RPBE single points on a crystal at several volumes in VASP, 2 runs (1 atoms): 25 to 28 s each on 16 vCPUs (AMD EPYC, Intel Xeon).", "BEEF-vdW single points on a crystal at several volumes in VASP, 2 runs (1 atoms): 242 to 420 s each on 16 vCPUs (AMD EPYC, Intel Xeon).", "r²SCAN+rVV10 single points on a crystal at several volumes in VASP, 2 runs (1 atoms): 82 to 94 s each on 16 vCPUs (AMD EPYC).", "a search with the learned potential PET-MAD, 4 runs (54 atoms): 37 to 83 s each on 16 vCPUs (AMD EPYC, Intel Xeon).", "rev-vdW-DF2 relaxation of a slab in VASP, with the learned potential PET-MAD choosing the steps, 5 runs (54 atoms): 595 to 1,322 s each on 16 vCPUs (AMD EPYC).", "rev-vdW-DF2 single point on a slab in VASP, with Bader's charges by critic2, 4 runs (54 atoms): 570 to 1,159 s each on 16 vCPUs (AMD EPYC).", "RPBE, BEEF-vdW and r²SCAN+rVV10 single points on a slab in VASP, 4 runs (54 atoms): 2,144 to 6,842 s each on 16 vCPUs (AMD EPYC).", "rev-vdW-DF2 test for spin in VASP, 4 runs (54 atoms): 1,986 to 7,492 s each on 16 vCPUs (AMD EPYC, Intel Xeon)."]}